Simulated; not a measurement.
{"formula": "Ca2Au6Al3", "space_group": "R-3c", "property": "plasma frequency and Fermi velocity", "method": {"name": "r²SCAN", "program": "The DFT code and BoltzTraP2 26.3.1", "known_error": "In our tests on 28 metals, its plasma frequencies missed the measured ones by 13% in the median and were mostly too high, most of all in the magnets Fe and FeSn, at 1.7 and 2.6 times the measured."}, "notes": ["BoltzTraP2 interpolated the bands from 8672 irreducible k-points. The sums over the Fermi surface are at 300 K, without spin–orbit coupling. The plasma frequency is Drude's, unscreened. All electrons are taken to have one mean free path λ, which isn't calculated. Correlations that make electrons heavier are left out."], "values": {"plasma_frequency_eV": 3.54, "rms_fermi_velocity_1e5_m_per_s": 5.23, "resistivity_times_mean_free_path_1e-16_ohm_m2": 22.4, "lowest_plasma_frequency_eV": 3.54, "highest_plasma_frequency_eV": 3.55, "resistivity_times_mean_free_path_along_best_axis_1e-16_ohm_m2": 22.2, "resistivity_times_mean_free_path_along_worst_axis_1e-16_ohm_m2": 22.8}, "structure": {"cell": {"a": 8.273, "c": 21.89}, "sites": [["Ca", "12c", 0, 0, 0.0884], ["Au", "36f", 0.0191, 0.3726, 0.3497], ["Al", "18e", 0.2002, 0, 0.25]], "relaxed_in": "r²SCAN", "starting_structure": "a calculated one from the Open Quantum Materials Database"}, "ground_state": {"method": "r²SCAN", "program": "dft", "energy_above_hull_meV_per_atom": 0, "magnetic_order": "none"}, "notes_on_the_results": {"notes": ["The plasma frequency is 3.54 eV in the ab plane and 3.55 along c, with a root mean square of 3.54. On their own k-mesh, these sums have 0.35 states per eV and atom at the Fermi level.", "The resistivity times λ is 22.2 × 10⁻¹⁶ Ω m² in the ab plane and 22.8 along c, with a harmonic mean of 22.4."]}, "run_times": {"this_property": ["r²SCAN single point with band energies, 26 runs (22 atoms, 5×5×5 k-mesh): from 12 s (bands at 65 k-points) to 3.5 min (bands at 867 k-points) on 16 vCPUs, summing to 51 min.", "BoltzTraP2, band interpolation and Boltzmann transport, 6 runs (22 atoms): from 4 s (6 bands, 32 irreducible k-points) to 67 s (7 bands, 3,009 irreducible k-points) on 4 vCPUs (AMD EPYC), summing to 93 s.", "BoltzTraP2, band interpolation and Boltzmann transport (22 atoms, 7 bands, 8,672 irreducible k-points): 4.5 min on 32 vCPUs (Intel Xeon).", "Together these used 16 vCPU-hours."]}}